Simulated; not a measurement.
{"formula": "NaHf2VF11", "space_group": "C2/m", "property": "refractive index and optical absorption", "method": {"name": "r²SCAN+U by independent particles, moved to HSE06's gap, without excitons, local fields, phonons or spin–orbit coupling", "program": "dft", "known_error": "We have no test on magnets, and in our tests on 54 other crystals with direct gaps over 1.2 eV, it missed the refractive index measured below the gap by 3% on average."}, "notes": ["In a magnet one shift for all transitions is crude, and those within an ion's own shell, which colour many such crystals, are missing.", "The onsets share the error of HSE06's gap. In our tests on 44 magnetic insulators of 3d metals, HSE06 missed the measured gap, mostly an edge of absorption, by 0.7 eV on average, and was usually too wide.", "The remaining notes are on the crystal's structure and ground state.", "In our tests on five chlorides and bromides, the gap in r²SCAN with a U was up to 1.5 eV too narrow. We have tested no fluoride, whose gap may be several eV too narrow.", "r²SCAN+U can choose the wrong magnetic order, or give one to a crystal that really has none."], "structure": {"cell": {"a": 9.158, "b": 6.755, "c": 7.754, "beta": 116.2}, "sites": [["Na", "2a", 0, 0, 0], ["Hf", "4i", 0.4967, 0, 0.7664], ["V", "2c", 0, 0, 0.5], ["F", "2d", 0, 0.5, 0.5], ["F", "4g", 0, 0.3303, 0], ["F", "4i", 0.2523, 0, 0.649], ["F", "4i", 0.2661, 0, 0.1072], ["F", "8j", 0.0127, 0.2078, 0.3072]], "relaxed_in": "r²SCAN+U (U = 1 eV on V)", "starting_structure": "a measured one from the Crystallography Open Database"}, "values": {"refractive_index_at_long_wavelengths": 1.49, "electronic_permittivity": 2.23, "refractive_index_at_589_nm": 1.5, "refractive_index_at_589_nm_by_polarisation": {"along c": 1.48, "along b": 1.5, "perpendicular to the bc plane": 1.53}, "birefringence_at_long_wavelengths": 0.041, "birefringence_at_589_nm": 0.049, "abbe_number": 49, "onset_of_direct_absorption_at_1_per_μm_eV": 4.06, "onset_above_band_gap_eV": 0.01, "onset_of_direct_absorption_at_10_per_μm_eV": 4.49, "direct_absorption_at_589_nm_per_μm": 0, "efficiency_of_an_ideal_solar_cell_0.5_μm_thick_by_direct_absorption_percent": 0.0}, "ground_state": {"method": "r²SCAN+U", "program": "dft", "energy_above_hull_meV_per_atom": 0, "magnetic_order": "antiferromagnetic"}, "notes_on_the_results": {"notes": ["Every transition is moved up by 1.11 eV, which makes the least direct gap 4.06 eV, as in HSE06. That is also its band gap, to within 0.02 eV.", "The transition across r²SCAN+U's least direct gap is forbidden or nearly so: its Kane energy 2|p|²/m is under 0.01 eV. No transition at that point up to 3.0 eV higher has a mean Kane energy of 1 eV.", "Some polarisation reaches 1 per μm at 4.06 eV, and at 4.46 eV all of them do, a spread of 0.39 eV. The first polarisation lies nearly perpendicular to the bc plane and the last along c, 86° apart. In between, the strongest absorption falls back to 0.01 per μm, at 4.38 eV.", "Up to 11 eV, the mean ε₂, smoothed, has peaks of 0.63 at 4.6 eV and 2.8 at 10.2 eV."]}, "run_times": {"this_property": ["HSE06 single point with band energies (30 atoms, 18 k-points, bands at 7 k-points, spin-polarised): 1.8 min on 16 vCPUs (AMD EPYC).", "r²SCAN+U single point with independent-particle optics, 2 runs (30 atoms, 96 k-points, spin-polarised): 53 s (1 k-point for the optics, 78 empty bands) and 1.9 h (122 empty bands) on 16 vCPUs (AMD EPYC).", "Together these used 31 vCPU-hours."]}}